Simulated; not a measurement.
{"formula": "YbPO4", "space_group": "I4_1/amd", "property": "relaxed structure and ground state", "method": {"name": "vdW-DF3-opt2", "program": "VASP 6.6.1", "in_general": "The crystal is relaxed with density functional theory in VASP, a plane-wave PAW code, using vdW-DF3-opt2, a nonlocal van der Waals functional, with spin. DFT starts from a learned potential's guess (PET-MAD or PET-OMat) where that lies near the starting structure, and from the starting structure too where the guess goes far. A few collinear magnetic orders are tried wherever a moment survives, and the relaxation keeps the starting symmetry unless such an order lowers it. All this is at 0 K, for perfectly ordered crystals, without zero-point energy, spin–orbit coupling or a Hubbard U. VASP gives the energies, forces and stresses, and our own optimiser moves the atoms and the cell, with the stress corrected for the finite cutoff.", "caveats": ["The ground state's runs didn't search the filling of the open d or f shell, so a state of lower energy, perhaps with a gap, may have been missed."]}, "notes": ["Yb's 4f electrons are in the valence. Functionals often place such levels poorly, and we haven't tested vdW-DF3-opt2 on them."], "structure": {"origin_choice": 2, "cell": {"a": 6.844, "c": 6.029}, "sites": [["Yb", "4a", 0, 0.75, 0.125], ["P", "4b", 0, 0.25, 0.375], ["O", "16h", 0, 0.0733, 0.2143]], "relaxed_in": "vdW-DF3-opt2", "starting_structure": "a measured one from the Crystallography Open Database", "before_relaxation": {"space_group": "I4_1/amd", "origin_choice": 2, "cell": {"a": 6.809, "c": 5.964}, "sites": [["Yb", "4a", 0, 0.75, 0.125], ["P", "4b", 0, 0.25, 0.375], ["O", "16h", 0, 0.074, 0.215]]}}, "values": {"volume_Å3_per_atom": 11.77, "density_g_per_cm3": 6.3, "formation_energy_eV_per_atom": -2.893, "band_gap_eV": 0.0, "magnetic_order": "ferromagnetic", "net_spin_moment_μB_per_formula_unit": 1.0, "largest_atomic_spin_moment_μB": 0.81}, "measured": ["Measured at an unlisted temperature: a = 6.809 Å and c = 5.964 Å (Ni et al., American Mineralogist 80, 21, 1995; COD 9001660). The relaxed volume is 2.1% larger. In the measured cell, the relaxed fractional coordinates put every atom within 0.01 Å of its measured place."], "notes_on_the_results": {"notes": ["Relaxed YbPO₄: space group I4_1/amd, 12 atoms in the primitive cell, 11.77 Å³ per atom, 6.30 g/cm³", "Neighbours: Yb has 8 O (4 at 2.28 and 4 at 2.38 Å) [distorted YbO₈ triangular dodecahedron]. P has 4 O at 1.55 Å. O has 1 P at 1.55 Å and 2 Yb at 2.28 and 2.38 Å. The shortest Yb–Yb distance is 3.74 Å.", "Formation energy: −2.893 eV per atom, from fcc Yb (space group Fm-3m), black P (space group Cmce; measured enthalpies usually start from red P or else from white P, which lies higher) and O₂ molecules.", "Magnetism: ferromagnetic, with a net moment of 1.00 μB per formula unit (μ₀M = 0.165 T). The moments within atomic spheres, whose radii are about 0.4 of each atom's shortest bond and so grow with it, are Yb 0.81, O 0.04 μB.", "This is the lowest state found from 12 collinear starts. On the structure relaxed from parallel spins, rougher runs with fewer k-points give the states these energies in meV per Yb, by the share of Yb–Yb pairs that are opposed: parallel, 0; 1/4 at 3.74 Å, 1/4 at 5.67 Å and half at 5.70 Å, +15.1; 1/4 at 3.74 Å, 3/4 at 5.67 Å and half at 5.70 Å, +19.3; half at 3.74 Å, half at 5.67 Å and half at 5.70 Å, +27; all at 3.74 Å, all at 5.67 Å and none at 5.70 Å, +64. An order that turns over less often, as with two layers up and two down, or unevenly, as with one spin in four, lies closer to parallel spins, at +15.1 meV per Yb in the rougher runs, but isn't counted as the best other state. The list leaves out further states, from +27 up.", "Band gap (vdW-DF3-opt2): none, so it is a metal. The density of states at the Fermi level, averaged over about 0.1 eV, is 1.53 per eV per atom. Its spin polarisation is 100%, in favour of the minority spin. It is a half-metal: the majority spin has a gap of 5.96 eV, with the Fermi level 0.41 eV above the gap's lower edge."]}, "run_times": {"this_calculation": ["VASP, vdW-DF3-opt2 single point, 12 runs (12 atoms): from 2.1 min (4×4×4 k-mesh, spin-polarised, light settings) to 8.9 min (7×7×7 k-mesh, spin-polarised) on 16 vCPUs, summing to 42 min.", "VASP, vdW-DF3-opt2 single point, 5 runs (spin-polarised, light settings): from 29 min (48 atoms, 24 k-points) to 48 min (24 atoms, 64 k-points) on 32 vCPUs, summing to 3.3 h.", "The learned potential PET-OMat, finite-difference Hessian to precondition DFT's relaxation, 3 runs (12 atoms): 6 to 13 s each on 4 vCPUs (AMD EPYC), summing to 28 s.", "VASP, vdW-DF3-opt2 relaxation, 3 runs (12 atoms, spin-polarised): from 16 min (5×5×5 k-mesh, 6 steps) to 25 min (7×7×7 k-mesh, 5 steps) on 16 vCPUs (AMD EPYC), summing to 60 min.", "VASP, vdW-DF3-opt2 single point with band energies (12 atoms, 7×7×7 k-mesh, bands at 103 k-points, spin-polarised): 9.1 min on 16 vCPUs (AMD EPYC).", "Together these used 135 vCPU-hours."]}}